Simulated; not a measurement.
{"formula": "LaTaN2", "space_group": "Pnma", "property": "Bader charges", "method": {"name": "r²SCAN, with Bader's analysis of the density", "program": "our DFT code", "known_error": "In our tests on over 100 crystals, our DFT code's and VASP's mean charges of an element differed by 0.01 e in the median, and by about 0.3 e at most, in perchlorates, where our DFT code's match a calculation with all the electrons."}, "notes": ["Sites are numbered by element in the order of the structure's list, and are given only where an element's atoms differ by 0.05 e or more.", "A Bader charge is not an oxidation state: in a salt it's usually smaller, and in an alloy it also counts how the atoms share the space.", "Our own script averages the atoms' charges, and gives any maximum of the density on a bond between two like atoms of a non-metal or metalloid to those atoms.", "Electrons between the atoms, as in an electride, count as an atom's unless the density has a maximum there.", "The values leave out spin–orbit coupling."], "structure": {"cell": {"a": 5.915, "b": 3.416, "c": 11.077}, "sites": [["La", "4c", 0.0785, 0.25, 0.1346], ["Ta", "4c", 0.4254, 0.25, 0.8873], ["N", "4c", 0.1691, 0.25, 0.7532], ["N", "4c", 0.2072, 0.25, 0.4834]], "relaxed_in": "r²SCAN", "starting_structure": "a calculated one from the Alexandria database"}, "values": {"mean_charges_e": {"La": 1.58, "Ta": 1.96, "N": -1.77}, "charges_of_unlike_sites_e": {"N1": -1.72, "N2": -1.81}, "mean_basin_volumes_Å3": {"La": 18.2, "Ta": 12.8, "N": 12.5}}, "ground_state": {"method": "r²SCAN", "program": "our DFT code", "energy_above_hull_meV_per_atom": 54, "magnetic_order": "none"}, "run_times": {"this_property": ["Our DFT code, r²SCAN single point with Bader charges (16 atoms, 396 k-points): 15 s on 16 vCPUs (AMD EPYC)."]}}